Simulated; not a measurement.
{"formula": "CuHg2AlS4", "space_group": "I-4", "property": "infrared spectrum", "method": {"name": "r²SCAN, from the harmonic vibrations at Γ and the Born charges", "program": "dft", "known_error": "In our tests of r²SCAN on 200 measured infrared and Raman lines of 41 crystals, half of the frequencies were within 1.6% and nine in ten within 7%, soft ones worst, but no intensity was compared with a measurement."}, "notes": ["By symmetry, the optical modes are 3A, seen in Raman spectra alone; and 6B + 6E, seen in both Raman and infrared spectra.", "The lines are at their harmonic, transverse frequencies. Stability away from Γ wasn't calculated. Only some are described one by one, mostly the strongest. Intensities are areas, averaged over directions and for a mole of the formula as it's written. A relative one has the largest as 100. Brackets give the direction of the field that is absorbed. Only the main shares of the kinetic energy are given. A line with no motion named may still stretch bonds.", "The values leave out spin–orbit coupling.", "The remaining notes are on the crystal's structure and ground state.", "r²SCAN puts Cu's and Ag's filled d levels too high, so such a compound's gap is typically 0.6 to 1.1 eV too narrow, and can close."], "structure": {"cell": {"a": 5.647, "c": 10.941}, "sites": [["Cu", "2a", 0, 0, 0], ["Hg", "2b", 0, 0, 0.5], ["Hg", "2c", 0, 0.5, 0.25], ["Al", "2d", 0, 0.5, 0.75], ["S", "8g", 0.2056, 0.2531, 0.8745]], "relaxed_in": "r²SCAN", "starting_structure": "a calculated one from the Alexandria database"}, "values": {"infrared_active_lines": 12, "strongest_line_cm-1": 412, "its_intensity_km_per_mol": 1104, "total_intensity_km_per_mol": 2862, "highest_polar_longitudinal_frequency_cm-1": 448, "lines": [{"frequency_cm-1": 36, "symmetry": "E (⊥ c)", "relative_intensity": 0, "raman_active": true, "kinetic_energy": "Hg 88%"}, {"frequency_cm-1": 52, "symmetry": "B (∥ c)", "relative_intensity": 3, "raman_active": true, "kinetic_energy": "Hg 63%, S 17%"}, {"frequency_cm-1": 87, "symmetry": "E (⊥ c)", "relative_intensity": 5, "raman_active": true, "kinetic_energy": "Cu 53%, Hg 25%, S 15%"}, {"frequency_cm-1": 150, "symmetry": "B (∥ c)", "relative_intensity": 16, "raman_active": true, "kinetic_energy": "Cu 50%, S 35%"}, {"frequency_cm-1": 153, "symmetry": "E (⊥ c)", "relative_intensity": 37, "raman_active": true, "kinetic_energy": "S 44%, Cu 24%, Al 17%"}, {"frequency_cm-1": 247, "symmetry": "E (⊥ c)", "relative_intensity": 19, "raman_active": true, "kinetic_energy": "S 90%"}, {"frequency_cm-1": 253, "symmetry": "B (∥ c)", "relative_intensity": 19, "raman_active": true, "kinetic_energy": "S 82%"}, {"frequency_cm-1": 260, "symmetry": "E (⊥ c)", "relative_intensity": 22, "raman_active": true, "kinetic_energy": "S 82%", "motion": "stretches Cu–S"}, {"frequency_cm-1": 412, "symmetry": "E (⊥ c)", "relative_intensity": 100, "raman_active": true, "kinetic_energy": "Al 58%, S 42%", "motion": "stretches Al–S"}, {"frequency_cm-1": 431, "symmetry": "B (∥ c)", "relative_intensity": 33, "raman_active": true, "kinetic_energy": "Al 60%, S 39%", "motion": "stretches Al–S"}], "all_absorbing_lines_cm-1": [36, 46, 52, 87, 150, 153, 247, 253, 260, 290, 412, 431], "their_relative_intensities": [0, 3, 3, 5, 16, 37, 19, 19, 22, 1, 100, 33]}, "ground_state": {"method": "r²SCAN", "program": "dft", "energy_above_hull_meV_per_atom": 16, "magnetic_order": "none"}, "notes_on_the_results": {"notes": ["The Born charges, as means over directions and each element's atoms, are 0.91 for Cu, 2.67 for Hg, 2.53 for Al and −2.19 for S."]}, "run_times": {"this_property": ["r²SCAN DFPT Γ-point phonons, permittivity and Born charges with their ground state (8 atoms, 245 k-points, 2,016-point k-mesh for the field's response in a reduced basis): 11 min on 16 vCPUs (AMD EPYC)."]}}